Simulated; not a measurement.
{"formula": "TlPuO4", "space_group": "P2_1/c", "property": "band gap", "method": {"name": "HSE06, without phonons or spin–orbit coupling", "program": "dft", "known_error": "We have no test on such magnets, and in our tests on four magnetic dioxides of actinides HSE06 missed the measured gap by 0.3 eV on average."}, "notes": ["Spin–orbit coupling, which is left out, splits a partly filled f shell, and may change this gap markedly.", "Coordinates of k are in the reciprocal axes of the conventional cell.", "The remaining notes are on the crystal's structure and ground state.", "A partly filled 5f shell has several states in r²SCAN, and a calculation can end in one that is up to 0.1 eV per atom above the lowest, with another gap and another ranking of the magnetic orders.", "r²SCAN puts the filled 5f levels of plutonium too high and the empty ones too low, so the real gap may be much wider than r²SCAN's, as it was by 1.5 to 2 eV in our tests of three dioxides.", "r²SCAN can choose the wrong magnetic order, or give one to a crystal that really has none."], "caution": "The crystal's structure or ground state is in some doubt; see the notes after the results.", "values": {"band_gap_eV": 2.93, "gap_type": "indirect", "valence_top_at": "zone-boundary point k = (0, 0.5, 0)", "conduction_bottom_at": "Γ", "least_direct_gap_eV": 3.01, "least_direct_gap_at": "Γ", "band_gap_with_spin_orbit_eV": null}, "structure": {"cell": {"a": 6.221, "b": 5.86, "c": 5.532, "beta": 93.56}, "sites": [["Tl", "2a", 0, 0, 0], ["Pu", "2d", 0.5, 0, 0.5], ["O", "4e", 0.2232, 0.0936, 0.5206], ["O", "4e", 0.4135, 0.669, 0.7117]], "relaxed_in": "r²SCAN", "starting_structure": "a calculated one from the Alexandria database"}, "ground_state": {"method": "r²SCAN", "program": "dft", "energy_above_hull_meV_per_atom": 96, "band_gap_eV": 1.71, "band_gap_with_spin_orbit_eV": 1.07, "magnetic_order": "antiferromagnetic"}, "notes_on_the_results": {"notes": ["HSE06 with spin–orbit coupling isn't set up here for magnets. The change that the coupling makes in r²SCAN would leave a gap of 2.29 eV, but what it does to this partly filled shell there needn't hold in HSE06.", "The remaining notes are on the crystal's structure and ground state.", "The ground state's moments on plutonium are the spins alone, without the orbital moments that spin–orbit coupling brings. The real moments on plutonium, and their order, may be quite different, or they may vanish."]}, "run_times": {"this_property": ["HSE06 single point with band energies, 2 runs (12 atoms, 36 k-points, bands at 8 k-points, spin-polarised): 4.3 to 4.9 min each on 16 vCPUs (Intel Xeon).", "PBEsol+U single point, 2 runs (12 atoms, 16 k-points, spin-polarised): 13 to 14 s each on 4 vCPUs (Intel Xeon).", "PBEsol+U search for the lowest filling of the orbitals (12 atoms, 16 k-points, spin-polarised, light settings): 10 s on 4 vCPUs (Intel Xeon).", "Together these used 2.5 vCPU-hours."]}}